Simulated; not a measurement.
{"formula": "AgPF6", "space_group": "Fm-3m", "property": "refractive index and optical absorption", "method": {"name": "r²SCAN by independent particles, moved to HSE06's gap, without excitons, local fields, phonons or spin–orbit coupling", "program": "dft", "known_error": "In our tests on 54 crystals with direct gaps over 1.2 eV, it missed the refractive index measured below the gap by 3% on average, while Abbe numbers were about a quarter too high, and absorption near the edge was often only half the measured."}, "notes": ["The onsets rest on HSE06's gap, which is too narrow in such halides, and leave out excitons, which lower a real edge and so take back part of that error. In our tests on five, that gap lay from 1.5 eV under the measured edge of absorption to 0.3 above it.", "The remaining notes are on the crystal's structure and ground state.", "r²SCAN puts Cu's and Ag's filled d levels too high, so such a compound's gap is typically 1 to 2 eV too narrow, and can close."], "caution": "Some of these results are doubtful; see the notes after them.", "values": {"refractive_index_at_long_wavelengths": 1.35, "electronic_permittivity": 1.83, "refractive_index_at_589_nm": 1.36, "abbe_number": 98, "onset_of_direct_absorption_at_1_per_μm_eV": 6.35, "onset_above_band_gap_eV": 0.88, "onset_of_direct_absorption_at_10_per_μm_eV": 8.96, "direct_absorption_at_589_nm_per_μm": 0, "efficiency_of_an_ideal_solar_cell_0.5_μm_thick_by_direct_absorption_percent": 0.0}, "structure": {"cell": {"a": 8.142}, "sites": [["Ag", "4a", 0, 0, 0], ["P", "4b", 0.5, 0.5, 0.5], ["F", "24e", 0.3014, 0, 0]], "relaxed_in": "r²SCAN", "starting_structure": "a calculated one from the Materials Project"}, "ground_state": {"method": "r²SCAN", "program": "dft", "energy_above_hull_meV_per_atom": 34, "magnetic_order": "none"}, "notes_on_the_results": {"notes": ["Every transition is moved up by 1.57 eV, which makes the least direct gap 5.47 eV, as in HSE06. That is also its band gap.", "The transition across r²SCAN's least direct gap, at Γ, is forbidden or nearly so: its Kane energy 2|p|²/m is under 0.01 eV. No transition at that point up to 3.0 eV higher has a mean Kane energy of 1 eV.", "Direct absorption that is under 1 per μm, but can still matter in a thick piece, begins at the least direct gap of 5.47 eV.", "Up to 12 eV, the mean ε₂, smoothed, has a peak of 0.95 at 9.6 eV.", "Spin–orbit coupling, which is left out, narrows the least direct gap by 0.11 eV, and may move the onsets by as much.", "The remaining notes are on the crystal's structure and ground state.", "The crystal lies 34 meV per atom above another structure of this formula, one from Alexandria in space group R-3."]}, "run_times": {"this_property": ["HSE06 single point (8 atoms, 4×4×4 k-mesh): 13 s on 16 vCPUs (AMD EPYC).", "r²SCAN single point with independent-particle optics, 2 runs (8 atoms, 5×5×5 k-mesh): 5 s (1 k-point for the optics, 16 empty bands) and 21 s (28 empty bands) on 4 vCPUs (AMD EPYC).", "Together these used 5.2 vCPU-minutes."]}}